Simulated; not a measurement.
{"formula": "CaY2S4", "space_group": "Pnma", "property": "refractive index and optical absorption", "method": {"name": "r²SCAN by independent particles, moved to HSE06's gap, without excitons, local fields, phonons or spin–orbit coupling", "program": "dft", "known_error": "In our tests on 54 crystals with direct gaps over 1.2 eV, it missed the refractive index measured below the gap by 3% on average, while Abbe numbers were about a quarter too high, and absorption near the edge was often only half the measured."}, "notes": ["The onsets share the error of HSE06's gap. In our tests on 150 semiconductors to which it gave 1 to 4 eV, HSE06 missed the measured gap by 0.3 eV on average, and was up to about 1 eV too narrow in ionic ones.", "The remaining notes are on the crystal's structure and ground state.", "The gap in r²SCAN is typically 20 to 30% too narrow, by our tests."], "caution": "The crystal's structure or ground state is in some doubt; see the notes after the results.", "values": {"refractive_index_at_long_wavelengths": 2.34, "electronic_permittivity": 5.49, "refractive_index_at_589_nm": 2.47, "refractive_index_at_589_nm_by_polarisation": {"along a": 2.48, "along b": 2.51, "along c": 2.42}, "birefringence_at_long_wavelengths": 0.071, "birefringence_at_589_nm": 0.089, "abbe_number": null, "onset_of_direct_absorption_at_1_per_μm_eV": 3.24, "onset_above_band_gap_eV": 0.77, "onset_of_direct_absorption_at_10_per_μm_eV": 3.88, "direct_absorption_at_589_nm_per_μm": 0, "efficiency_of_an_ideal_solar_cell_0.5_μm_thick_by_direct_absorption_percent": 3.0}, "structure": {"cell": {"a": 12.997, "b": 3.898, "c": 13.133}, "sites": [["Ca", "4c", 0.1298, 0.25, 0.0819], ["Y", "4c", 0.3541, 0.25, 0.2967], ["Y", "4c", 0.3917, 0.25, 0.9168], ["S", "4c", 0.0288, 0.25, 0.8824], ["S", "4c", 0.2442, 0.25, 0.4744], ["S", "4c", 0.2821, 0.25, 0.737], ["S", "4c", 0.4672, 0.25, 0.1173]], "relaxed_in": "r²SCAN", "starting_structure": "a calculated one from the Materials Project"}, "ground_state": {"method": "r²SCAN", "program": "dft", "energy_above_hull_meV_per_atom": 0, "magnetic_order": "none"}, "notes_on_the_results": {"notes": ["Every transition is moved up by 0.53 eV, which makes the least direct gap 2.46 eV, as in HSE06. That is also its band gap.", "The transition across r²SCAN's least direct gap, at Γ, is forbidden or nearly so: its Kane energy 2|p|²/m is under 0.01 eV. The first transition at that point whose mean Kane energy is 1 eV or more lies 1.16 eV higher.", "Direct absorption that is under 1 per μm, but can still matter in a thick piece, begins at the least direct gap of 2.46 eV.", "Some polarisation reaches 1 per μm at 3.04 eV, and at 3.33 eV all of them do, a spread of 0.30 eV. By axis, it is first reached at 3.04 eV along a, 3.26 eV along b and 3.33 eV along c.", "Up to 9 eV, the mean ε₂, smoothed, has peaks of 7.6 at 4.7 eV and 7.9 at 7.3 eV.", "The mean index rises by 0.1077 from 656 to 486 nm, for an Abbe number of 13.7, which doesn't count, since the crystal absorbs at or near those wavelengths.", "Sunlight (AM1.5G) offers 6.7 mA/cm² above the band gap of 2.46 eV, of which a film 500 nm thick on a mirror, with no reflection at its front, absorbs 1.5. With only the radiative loss of a perfect absorber with that gap, a film's efficiency would be 3.0%.", "The remaining notes are on the crystal's structure and ground state.", "Learned potentials relaxed some other structures of this formula and put them higher, and DFT didn't calculate them, so one may still be lower."]}, "run_times": {"this_property": ["HSE06 single point (28 atoms, 24 k-points): 29 s on 32 vCPUs (AMD EPYC).", "r²SCAN single point with independent-particle optics (28 atoms, 32 k-points, 182 empty bands): 7.1 min on 16 vCPUs (AMD EPYC).", "r²SCAN single point with independent-particle optics (28 atoms, 32 k-points, 1 k-point for the optics, 108 empty bands): 42 s on 4 vCPUs (AMD EPYC).", "Together these used 2.2 vCPU-hours."]}}